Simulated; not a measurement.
{"formula": "HgAl2S4", "space_group": "I-4", "property": "Bader charges", "method": {"name": "r²SCAN, with Bader's analysis of the density", "program": "our DFT code", "known_error": "In our tests on over 100 crystals, our DFT code's and VASP's mean charges of an element differed by 0.01 e in the median, and by about 0.3 e at most, in perchlorates, where our DFT code's match a calculation with all the electrons."}, "notes": ["A Bader charge is not an oxidation state: in a salt it's usually smaller, and in an alloy it also counts how the atoms share the space.", "Our own script averages the atoms' charges, and gives any maximum of the density on a bond between two like atoms of a non-metal or metalloid to those atoms.", "The values leave out spin–orbit coupling.", "The remaining notes are on the crystal's structure and ground state.", "The gap in r²SCAN is typically 20 to 30% too narrow, by our tests."], "values": {"mean_charges_e": {"Hg": 0.62, "Al": 2.35, "S": -1.33}, "mean_basin_volumes_Å3": {"Hg": 24.0, "Al": 5.2, "S": 31.2}}, "structure": {"cell": {"a": 5.581, "c": 10.233}, "sites": [["Hg", "2a", 0, 0, 0], ["Al", "2b", 0, 0, 0.5], ["Al", "2c", 0, 0.5, 0.25], ["S", "8g", 0.2331, 0.2199, 0.6352]], "relaxed_in": "r²SCAN", "starting_structure": "a measured one from the Crystallography Open Database"}, "ground_state": {"method": "r²SCAN", "program": "our DFT code", "energy_above_hull_meV_per_atom": 0, "magnetic_order": "none"}, "notes_on_the_results": {"notes": ["The remaining notes are on the crystal's structure and ground state.", "An estimate puts this formula's other structure higher. It rests on a stored DFT result in our DFT code's r²SCAN+rVV10, shifted by a fit to the scale of our DFT code's r²SCAN. Only the shift depends on a structure that a learned potential relaxed."]}, "run_times": {"this_property": ["Our DFT code, r²SCAN single point with Bader charges (7 atoms, 245 k-points): 10 s on 4 vCPUs (AMD EPYC)."]}}